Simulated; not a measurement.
{"formula": "FePtTe4", "space_group": "P2/m", "property": "orbital make-up of the electronic states", "method": {"name": "r²SCAN+rVV10, with Löwdin's projections of the states", "program": "our DFT code", "known_error": "In our tests on 61 crystals, our DFT code and VASP agreed within 0.05 eV on a centre and 1 point on a share nine times in ten, but another choice of orbitals often changes a share by 10 to 60% of itself, and typically moves a centre by 0.1 eV, or by 0.3 for an early metal's d and 0.7 for a metal's p."}, "notes": ["Our DFT code projects the states on free atoms' orbitals, made orthogonal by Löwdin's method, and our own script averages over energy, so counts and shares are approximate.", "A shell's centre is the mean energy of the middle 80% of its filled states, over all its element's atoms, and its marks are the means around their 10% and 90% points. Its count includes its share of the bonds, so a formally empty shell has one too.", "Energies are from the Fermi level, and states are counted down to −12 eV, or −17 for Te 5s and Te 5p. A shell may have gaps between its marks, so its centre is a mean and needn't be a level. Weight in a distant band can pull a mark far out, and the centre too.", "Densities of states are of both spins, and are converged to about 5%, except beside narrow peaks and in dips. Those at the Fermi level are averaged over about 0.1 eV, so beside a steep edge they take in its tail.", "The rest of the states lies in shells that aren't named, such as most elements' outer s, or in no orbital, as between the atoms. Most metals' empty p shells aren't projected on, so their neighbours' counts and shares take in part of that weight.", "These states are calculated without spin–orbit coupling, which would split Pt 5d and Te 5p.", "The remaining notes are on the crystal's structure and ground state.", "r²SCAN+rVV10 can give a metal moments that are too large, or that the real one lacks, and can choose the wrong order."], "caution": "The crystal's structure or ground state is in some doubt; see the notes after the results.", "values": {"filled_shells": {"Fe 3d": {"electrons_per_atom": 6.7, "centre_eV": -2.55, "lower_mark_eV": -4.3, "upper_mark_eV": -0.5}, "Pt 5d": {"electrons_per_atom": 8.9, "centre_eV": -4.15, "lower_mark_eV": -5.8, "upper_mark_eV": -2.2}, "Te 5s": {"electrons_per_atom": 1.9, "centre_eV": -11.7, "lower_mark_eV": -13.0, "upper_mark_eV": -7.3}, "Te 5p": {"electrons_per_atom": 4.2, "centre_eV": -3.45, "lower_mark_eV": -6.0, "upper_mark_eV": -0.9}}, "states_at_the_fermi_level_per_eV_per_atom": 0.4, "mean_states_per_eV_per_atom_in_ranges_from_the_fermi_level": {"−1.5 to 0 eV": 0.59, "−0.3 to 0 eV": 0.53, "0 to 0.3 eV": 0.38, "0 to 1.5 eV": 0.59}, "shares_at_the_fermi_level_percent": {"Te 5p": 50, "Fe 3d": 37, "Pt 5d": 6, "Te 5s": 2, "the rest": 5}, "states_at_the_fermi_level_per_eV_per_atom_of_its_element": {"Fe 3d": 0.9, "Pt 5d": 0.13, "Te 5s": 0.012, "Te 5p": 0.3}}, "structure": {"cell": {"a": 5.472, "b": 3.951, "c": 6.856, "beta": 89.61}, "sites": [["Fe", "1a", 0, 0, 0], ["Pt", "1f", 0, 0.5, 0.5], ["Te", "2m", 0.2534, 0, 0.3273], ["Te", "2n", 0.2472, 0.5, 0.8395]], "relaxed_in": "r²SCAN+rVV10", "starting_structure": "a calculated one from the Alexandria database"}, "ground_state": {"method": "r²SCAN+rVV10", "program": "our DFT code", "energy_above_hull_meV_per_atom": 47, "magnetic_order": "antiferromagnetic", "kind_of_order_is_decided_in_this_method": false}, "notes_on_the_results": {"notes": ["Within 1.5 eV of the Fermi level the density of states, per eV and atom and averaged over about 0.1 eV, is highest (0.85) at +0.85 eV. Within 1.5 eV of the Fermi level it is lowest (0.31) at +0.10 eV.", "The remaining notes are on the crystal's structure and ground state.", "The magnetic order is undecided, since the lowest states are too close to rank with confidence."]}, "run_times": {"this_property": ["Our DFT code, r²SCAN+rVV10 single point with density of states (12 atoms, 175 k-points, 1,200-point k-mesh for the density of states, spin-polarised): 3.6 min on 16 vCPUs (AMD EPYC)."]}}